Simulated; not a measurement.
{"formula": "LaGa2Sb", "space_group": "P4/mmm", "property": "relaxed structure and formation energy", "method": {"name": "r²SCAN", "program": "dft", "known_error": "On compounds other than oxides and halides in our tests, it missed measured formation enthalpies by 0.06 eV per atom and volumes by 1.6% on average. Its competing phases and elements may have used any of our builds. Put on one zero, their energies agreed within 0.13 meV per atom in nine of ten, but about one magnetic run in fifty ended in another state."}, "notes": ["A learned potential took the relaxation's first steps, and DFT finished it. No distortion of lower symmetry was looked for, except any that an order of spins or orbitals brings, so the crystal may be unstable against one.", "The values with spin–orbit coupling rest on a further run, with no atom moved. All the others leave it out.", "The hull is built from a list of measured and predicted phases of these elements, in the same method. Most of those were relaxed by a learned potential and then loosely by DFT, which in a few left the potential's cell as it was.", "The states at the Fermi level are averaged over about 0.1 eV.", "The formation energy is relative to double hcp La, α-Ga and rhombohedral Sb.", "Our list of phases has no other structure of this formula, so none was compared."], "structure": {"cell": {"a": 4.641, "c": 4.502}, "sites": [["La", "1a", 0, 0, 0], ["Ga", "2e", 0, 0.5, 0.5], ["Sb", "1c", 0.5, 0.5, 0]], "relaxed_in": "r²SCAN", "before_relaxation": {"source": "a calculated one from the Alexandria database", "space_group": "P4/mmm", "cell": {"a": 4.652, "c": 4.52}, "sites": [["La", "1a", 0, 0, 0], ["Ga", "2e", 0, 0.5, 0.5], ["Sb", "1c", 0.5, 0.5, 0]]}}, "values": {"formation_energy_eV_per_atom": -0.599, "energy_above_hull_meV_per_atom": 192, "cohesive_energy_eV_per_atom": 3.64, "band_gap_eV": 0.0, "states_at_fermi_level_per_eV_per_atom": 0.34, "unenhanced_sommerfeld_coefficient_mJ_per_K2_per_mol_of_atoms": 0.8, "density_g_per_cm3": 6.85, "volume_Å3_per_atom": 24.24, "magnetic_order": "none", "formation_energy_with_spin_orbit_eV_per_atom": -0.6, "band_gap_with_spin_orbit_eV": 0.0, "states_at_fermi_level_with_spin_orbit_per_eV_per_atom": 0.34, "dimensions_of_bonding": 3, "is_polar": false, "nearest_neighbours_Å": {"Ga–Sb": 3.23, "La–Ga": 3.23}, "neighbours": {"La": "8 Ga at 3.23 Å and 4 Sb at 3.28 Å [cuboctahedron]", "Ga": "4 La at 3.23 Å, 4 Sb at 3.23 Å and 4 Ga at 3.28 Å [cuboctahedron]", "Sb": "8 Ga at 3.23 Å and 4 La at 3.28 Å [cuboctahedron]"}, "lowest_mixture_of_other_formulas": [{"formula": "LaGa6", "space_group": "C2/m", "share_of_atoms": 0.5, "formation_energy_eV_per_atom": -0.419, "structure_is_from": "our own calculations"}, {"formula": "LaSb", "space_group": "Fm-3m", "share_of_atoms": 0.357, "formation_energy_eV_per_atom": -1.534, "structure_is_from": "the Materials Project"}, {"formula": "GaSb", "space_group": "F-43m", "share_of_atoms": 0.143, "formation_energy_eV_per_atom": -0.235, "structure_is_from": "the Materials Project"}], "energy_above_that_mixture_meV_per_atom": 192}, "notes_on_the_results": {"notes": ["No lower state came from starting with parallel or opposed spins."]}, "run_times": {"relaxation_and_ground_state": ["The learned potential PET-MAD, first guess at the structure, which DFT may not use (4 atoms): 11 s on 4 vCPUs (AMD EPYC).", "r²SCAN single point, 10 runs: from 6 s (4 atoms, 5×5×5 k-mesh, spin-polarised) to 21 s (8 atoms, 160 k-points, spin-polarised, light settings) on 4 vCPUs (Intel Xeon), summing to 1.9 min.", "r²SCAN relaxation (4 atoms, 392 k-points, 5 steps): 14 s on 4 vCPUs (Intel Xeon).", "r²SCAN relaxation (4 atoms, 2,178 k-points, 5 steps): 12 s on 16 vCPUs (Intel Xeon).", "r²SCAN single point with band energies (4 atoms, 432 k-points, bands at 210 k-points): 17 s on 4 vCPUs (Intel Xeon).", "r²SCAN single point with density of states (4 atoms, 1,458 k-points): 22 s on 4 vCPUs (Intel Xeon).", "r²SCAN+SOC single point with density of states (4 atoms, 1,458 k-points): 17 s on 16 vCPUs (Intel Xeon).", "Together these used 19 vCPU-minutes."]}}